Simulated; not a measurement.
{"formula": "ZnB2S4O16", "space_group": "P2_1/c", "property": "band gap", "method": {"name": "HSE06, without phonons or spin–orbit coupling, but for the values that name the coupling", "program": "dft"}, "structure": {"cell": {"a": 7.872, "b": 8.128, "c": 9.633, "beta": 118.6}, "sites": [["Zn", "2a", 0, 0, 0], ["B", "4e", 0.2813, 0.0524, 0.6288], ["S", "4e", 0.0021, 0.6243, 0.1662], ["S", "4e", 0.4453, 0.1482, 0.1674], ["O", "4e", -0.0001, 0.1329, 0.186], ["O", "4e", 0.0622, 0.7285, 0.619], ["O", "4e", 0.1268, 0.021, 0.6724], ["O", "4e", 0.2023, 0.0741, 0.4566], ["O", "4e", 0.2868, 0.0326, 0.088], ["O", "4e", 0.3697, 0.2024, 0.7181], ["O", "4e", 0.4187, 0.5809, 0.1666], ["O", "4e", 0.4525, 0.6917, 0.415]], "relaxed_in": "r²SCAN", "starting_structure": "a calculated one from the Open Quantum Materials Database"}, "values": {"band_gap_eV": 7.51, "gap_type": "direct", "valence_top_at": "Γ", "conduction_bottom_at": "Γ", "least_direct_gap_eV": 7.51, "band_gap_with_spin_orbit_eV": 7.51}, "ground_state": {"method": "r²SCAN", "program": "dft", "energy_above_hull_meV_per_atom": 0, "band_gap_eV": 6.15, "magnetic_order": "none"}, "notes_on_the_results": {"notes": ["Spin–orbit coupling doesn't change the gap in r²SCAN on this structure, and so is taken not to change HSE06's."], "on_the_method": {"known_error": "In our tests on 19 crystals other than halides to which it gave over 6 eV, HSE06 missed the measured gap, mostly an edge of absorption, by 0.65 eV on average, and was usually too narrow."}}, "run_times": {"this_property": ["HSE06 single point with band energies (46 atoms, 12 k-points, bands at 6 k-points): 35 s on 16 vCPUs (AMD EPYC).", "r²SCAN+SOC single point with band energies (46 atoms, 3×3×3 k-mesh, with a search for the band edges over many further k-points): 38 s on 16 vCPUs (AMD EPYC).", "Together these used 19 vCPU-minutes.", "Of these, the runs added for a study of the band edges with spin–orbit coupling (methods run: r²SCAN+SOC) used 10 vCPU-minutes.", "A calculation may also rest on runs that weren't added for it."]}}